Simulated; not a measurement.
{"material": "amorphous SiO₂/largely crystalline HfO₂ with an oxide layer of 75% Al and 25% Hg", "family": "dipole layers between amorphous silica and largely crystalline hafnia", "design": {"dopant": "Al", "codopant": "Hg", "share": 25}, "added_cations_1e14_per_cm2": {"Al": 5.44, "Hg": 1.81}, "method": "Learned potentials made this structure. NEP89 quenched the two films, and PET-MAD relaxed them, and then, with every mass set to 25 u, melted the middle of the stack at 5000 K, held it at 3200 K for 4.5 ps, cooled it to 1400 K in 9 ps and then to 100 K, and relaxed it. r²SCAN at 500 eV (PAW, Γ point, dipole correction) then relaxed it for up to 12 steps, towards 0.12 eV/Å. Atoms tagged 0 stayed where the potentials put them, and those tagged 2 moved as one body. The undoped stacks' and crystalline oxides' values were calculated beforehand in the DFT code, with the same PAW files. A threshold shift is the vacuum step of a blank, which is the same stack with a layer of HfO₂, less this stack's.", "check_against_measurements": "This method missed its check: for six elements, differences between mean shifts were 0.32 V off, where 0.25 was allowed and predicting no change gives 0.44. That supports a large change's direction, and not its size. The other quantities are unchecked. Measured with Al alone, in other stacks: +40 mV for each 10¹⁴/cm² (Suarez-Segovia et al., IEEE Electron Device Letters), and +0.12 V for 0.56 nm of its oxide (Zheng et al., IEEE Transactions on Electron Devices, 2022). No measured shift was compared for Hg.", "limits": "There is no silicon channel, gate metal or fixed charge, and the layer was put at the interface by hand. The potentials have no explicit long-range electrostatics. PET-MAD's energies favour large dipoles more than r²SCAN's do, so it probably exaggerates differences between layers. The slab's free faces can set its gap. The melt's height is fixed by an assumed volume for each oxide, which the added thickness mostly repeats.", "note": "This is one small glass. Its step scatters from glass to glass by 0.6 to 1.2 V, depending on the layer, so only the mean of many is a prediction. A state's shares are as the DFT code divides it among the atoms, and another division would give other shares.", "zero_of_the_shifts": "The blank only adds HfO₂ to HfO₂, which should shift nothing, yet its vacuum step lies 0.26 ± 0.05 V from that of the stack with no layer, for an unknown cause. So the zero of these shifts is unsure by about that much, and those from the blank were mostly more negative than the measured ones.", "threshold_shift_of_all_cells_V": {"mean": -0.363, "standard_error": 0.088, "cells": 101, "mean_from_the_stack_with_no_layer": -0.082}, "r2SCAN": {"vacuum_step_hafnia_less_silica_eV": -0.232, "slab_gap_eV": 1.7, "highest_filled_state_shares": {"O": 0.95, "Si": 0.0, "Hf": 0.03, "Al": 0.02, "Hg": 0.01}, "lowest_empty_state_shares": {"O": 0.45, "Si": 0.03, "Hf": 0.02, "Al": 0.01, "Hg": 0.48}, "threshold_shift_V": -1.357, "largest_force_left_eV_per_angstrom": 0.068, "dopants": {"Al": {"effective_coordination_number": 3.88, "oxygen_bond_angstrom": 1.755, "share_of_its_oxygens_on_Si": 0.2, "share_of_its_oxygens_on_Hf": 0.75}, "Hg": {"effective_coordination_number": 2.63, "oxygen_bond_angstrom": 2.136, "share_of_its_oxygens_on_Si": 0.4, "share_of_its_oxygens_on_Hf": 0.6}}, "Si_O_Si_bridges": 45, "oxygens_on_one_Si": 6, "O_O_bonds": 0}, "structure_from_the_learned_potentials": {"cell_angstrom": [10.5, 10.5, 29.0], "elements": "O Si O O Si O O O O O O O Si Si O O Si Si O O Si O O O O O O Si Si O Si Si O Si Si Si O Si O O O Si Si O O O O O Si Si O O Si Si O O O O O O Si O O O O Si O O O O Si O O O O Hf O O Hf O O O O O O O Hf O O O O O O Hf O O O O Hf O O O Hf Hf O O Hf Hf O O O O O O O O Hf O Hf O Hf Hf O Hf O Hf O Hf O Hf Hf O Hf O O Hf O Hf Hf O O Hf O Hf O O O Al Al Hg Al O O Al Al O O O O Al O Hg O", "tags": "1110101000100111000001001001111110110001010111110001001000010100101100101222221122111122212121221122121111222111111212221222212121112121222112111111111111111111111", "positions_angstrom": [[2.666, 5.027, 10.569], [1.829, 7.662, 12.178], [10.464, 1.498, 10.711], [10.174, 3.996, 5.474], [4.575, 2.844, 12.127], [6.128, 1.006, 5.951], [5.825, 1.114, 10.519], [4.032, 7.667, 8.575], [0.287, 7.834, 7.789], [8.171, 8.088, 8.139], [4.411, 1.185, 12.436], [9.475, 1.37, 5.865], [5.433, 10.312, 6.846], [3.17, 3.784, 9.674], [9.794, 8.572, 10.12], [8.973, 10.323, 11.92], [9.619, 8.668, 8.539], [2.504, 10.096, 7.107], [2.319, 4.42, 5.852], [2.261, 8.677, 6.305], [0.765, 8.012, 6.245], [6.869, 7.222, 10.181], [1.303, 0.606, 6.734], [10.314, 9.224, 5.634], [8.302, 7.878, 12.255], [5.412, 8.695, 6.528], [7.575, 3.194, 5.775], [2.213, 4.674, 12.107], [5.107, 0.022, 11.459], [4.394, 3.131, 10.507], [6.734, 7.763, 11.751], [8.92, 1.269, 11.147], [10.184, 4.085, 10.038], [4.936, 7.294, 7.271], [3.049, 7.801, 14.799], [0.663, 2.924, 10.619], [6.409, 2.52, 8.078], [6.594, 1.3, 9.139], [6.242, 6.45, 7.718], [1.943, 2.715, 9.635], [8.523, 5.543, 8.697], [9.519, 8.806, 11.7], [10.264, 0.127, 6.518], [8.113, 1.264, 9.719], [1.086, 3.505, 12.068], [2.983, 8.179, 13.192], [2.93, 6.206, 14.977], [6.184, 9.384, 12.013], [9.132, 2.937, 6.182], [0.816, 5.0, 6.106], [6.099, 10.469, 8.329], [2.258, 7.869, 10.612], [6.217, 2.586, 6.453], [9.75, 4.507, 8.571], [1.611, 6.088, 12.57], [9.269, 3.171, 7.786], [0.504, 5.069, 7.704], [4.152, 6.164, 6.394], [0.719, 6.55, 5.541], [4.122, 9.587, 10.619], [3.755, 4.588, 6.625], [3.48, 3.898, 12.814], [2.544, 9.824, 8.699], [3.454, 4.271, 8.188], [0.413, 8.442, 12.429], [7.463, 6.754, 8.711], [5.948, 3.4, 12.718], [8.455, 2.409, 12.155], [3.888, 0.28, 6.705], [4.923, 3.544, 6.126], [3.247, 8.68, 9.622], [9.679, 10.195, 7.981], [1.408, 0.702, 19.556], [2.752, 2.373, 21.506], [0.026, 2.365, 21.701], [4.156, 7.614, 21.996], [2.784, 0.616, 23.457], [8.036, 0.617, 23.458], [10.328, 0.638, 18.255], [3.381, 9.991, 17.595], [0.02, 5.861, 21.706], [8.03, 4.116, 23.472], [3.997, 4.086, 19.829], [9.534, 6.941, 16.255], [9.808, 3.267, 15.821], [2.529, 4.963, 17.591], [9.403, 4.112, 21.997], [2.78, 4.113, 23.467], [0.345, 0.61, 23.516], [2.136, 3.367, 15.349], [2.743, 5.859, 21.509], [3.79, 2.365, 17.922], [7.993, 5.859, 21.511], [7.973, 5.682, 19.273], [8.002, 2.375, 21.511], [0.026, 9.36, 21.698], [6.561, 0.585, 19.63], [6.964, 7.37, 18.762], [1.493, 2.364, 23.089], [8.032, 7.612, 23.462], [3.862, 7.797, 19.884], [5.591, 7.619, 23.526], [5.601, 7.646, 17.066], [7.962, 3.025, 16.249], [8.992, 9.47, 17.866], [9.125, 0.628, 19.921], [4.156, 4.116, 21.996], [6.744, 2.367, 23.094], [5.272, 9.364, 21.705], [4.787, 4.396, 15.956], [9.865, 5.693, 18.44], [6.634, 4.137, 19.478], [1.508, 7.383, 19.048], [4.736, 6.112, 18.093], [6.111, 9.514, 17.716], [0.341, 7.613, 23.521], [5.084, 4.062, 17.972], [5.596, 0.616, 23.519], [9.408, 7.61, 21.994], [5.589, 4.116, 23.525], [7.653, 9.272, 19.303], [4.162, 0.618, 21.993], [2.78, 7.612, 23.464], [6.74, 5.865, 23.097], [5.277, 2.368, 21.704], [7.658, 2.288, 19.438], [5.269, 5.867, 21.71], [2.507, 9.303, 19.392], [2.75, 9.363, 21.508], [2.92, 5.937, 19.299], [10.197, 7.679, 17.956], [7.6, 4.884, 17.223], [1.492, 9.36, 23.089], [7.338, 1.869, 14.726], [8.002, 9.363, 21.509], [2.445, 2.529, 19.424], [0.338, 4.111, 23.523], [9.413, 0.612, 21.991], [6.742, 9.364, 23.091], [3.923, 0.546, 19.89], [5.812, 6.768, 12.549], [1.488, 5.86, 23.093], [9.156, 7.71, 19.828], [5.03, 0.687, 18.221], [8.748, 1.897, 17.779], [9.174, 3.832, 19.853], [1.487, 4.297, 19.899], [8.185, 5.924, 15.791], [7.502, 3.104, 13.411], [5.409, 5.554, 14.181], [0.869, 2.627, 16.152], [0.918, 0.859, 16.339], [0.943, 9.379, 17.897], [1.94, 9.953, 16.516], [2.987, 4.728, 15.894], [6.864, 7.074, 15.716], [7.803, 4.504, 14.607], [6.293, 2.332, 17.663], [1.843, 8.656, 15.439], [0.119, 4.195, 18.854], [0.75, 2.722, 18.052], [7.245, 10.097, 14.497], [4.414, 8.246, 15.561]]}, "structure_after_r2SCAN": {"cell_angstrom": [10.5, 10.5, 29.0], "elements": "O Si O O Si O O O O O O O Si Si O O Si Si O O Si O O O O O O Si Si O Si Si O Si Si Si O Si O O O Si Si O O O O O Si Si O O Si Si O O O O O O Si O O O O Si O O O O Si O O O O Hf O O Hf O O O O O O O Hf O O O O O O Hf O O O O Hf O O O Hf Hf O O Hf Hf O O O O O O O O Hf O Hf O Hf Hf O Hf O Hf O Hf O Hf Hf O Hf O O Hf O Hf Hf O O Hf O Hf O O O Al Al Hg Al O O Al Al O O O O Al O Hg O", "tags": "1110101000100111000001001001111110110001010111110001001000010100101100101222221122111122212121221122121111222111111212221222212121112121222112111111111111111111111", "positions_angstrom": [[2.666, 4.998, 10.573], [1.818, 7.61, 12.171], [10.495, 1.465, 10.655], [10.174, 3.996, 5.474], [4.577, 2.856, 12.092], [6.128, 1.006, 5.951], [5.837, 1.075, 10.527], [4.032, 7.667, 8.575], [0.287, 7.834, 7.789], [8.171, 8.088, 8.139], [4.359, 1.179, 12.41], [9.475, 1.37, 5.865], [5.433, 10.312, 6.846], [3.166, 3.77, 9.659], [9.796, 8.557, 10.119], [8.972, 10.319, 11.879], [9.619, 8.668, 8.539], [2.504, 10.096, 7.107], [2.319, 4.42, 5.852], [2.261, 8.677, 6.305], [0.765, 8.012, 6.245], [6.873, 7.235, 10.18], [1.303, 0.606, 6.734], [10.314, 9.224, 5.634], [8.298, 7.906, 12.26], [5.412, 8.695, 6.528], [7.575, 3.194, 5.775], [2.206, 4.641, 12.111], [5.017, 0.032, 11.419], [4.39, 3.094, 10.471], [6.763, 7.688, 11.752], [8.958, 1.268, 11.087], [10.184, 4.067, 10.038], [4.936, 7.294, 7.271], [3.096, 7.648, 14.778], [0.68, 2.904, 10.586], [6.409, 2.52, 8.078], [6.594, 1.3, 9.139], [6.242, 6.45, 7.718], [1.944, 2.701, 9.59], [8.523, 5.543, 8.697], [9.54, 8.794, 11.691], [10.264, 0.127, 6.518], [8.115, 1.253, 9.694], [1.114, 3.442, 12.043], [3.009, 8.063, 13.159], [2.936, 6.056, 14.932], [6.136, 9.408, 12.092], [9.132, 2.937, 6.182], [0.816, 5.0, 6.106], [6.099, 10.469, 8.329], [2.225, 7.848, 10.597], [6.217, 2.586, 6.453], [9.75, 4.507, 8.571], [1.536, 6.042, 12.531], [9.269, 3.171, 7.786], [0.504, 5.069, 7.704], [4.152, 6.164, 6.394], [0.719, 6.55, 5.541], [4.147, 9.502, 10.606], [3.755, 4.588, 6.625], [3.507, 3.901, 12.786], [2.544, 9.824, 8.699], [3.454, 4.271, 8.188], [0.42, 8.432, 12.427], [7.463, 6.754, 8.711], [5.993, 3.332, 12.616], [8.489, 2.386, 12.11], [3.888, 0.28, 6.705], [4.923, 3.544, 6.126], [3.212, 8.646, 9.602], [9.679, 10.195, 7.981], [1.514, 0.628, 19.456], [2.846, 2.24, 21.423], [0.12, 2.232, 21.618], [4.25, 7.481, 21.914], [2.878, 0.483, 23.374], [8.129, 0.483, 23.375], [10.43, 0.529, 18.189], [3.52, 9.804, 17.508], [0.114, 5.728, 21.622], [8.124, 3.982, 23.389], [4.098, 3.933, 19.766], [9.651, 6.832, 16.147], [9.843, 2.885, 15.557], [2.85, 4.627, 17.556], [9.496, 3.978, 21.914], [2.874, 3.98, 23.384], [0.439, 0.477, 23.433], [2.149, 3.272, 15.21], [2.837, 5.726, 21.426], [3.874, 2.17, 17.849], [8.087, 5.726, 21.428], [8.066, 5.564, 19.207], [8.096, 2.242, 21.428], [0.12, 9.226, 21.615], [6.66, 0.48, 19.557], [7.091, 7.247, 18.665], [1.587, 2.231, 23.006], [8.126, 7.479, 23.379], [3.958, 7.659, 19.793], [5.685, 7.486, 23.443], [5.688, 7.548, 17.042], [8.055, 2.883, 16.202], [9.116, 9.364, 17.772], [9.215, 0.486, 19.828], [4.25, 3.982, 21.913], [6.838, 2.234, 23.01], [5.366, 9.231, 21.622], [4.88, 4.226, 15.816], [9.962, 5.584, 18.369], [6.711, 4.032, 19.344], [1.655, 7.189, 18.822], [4.858, 5.983, 18.007], [6.252, 9.402, 17.645], [0.435, 7.48, 23.438], [5.098, 3.915, 17.877], [5.69, 0.482, 23.436], [9.502, 7.477, 21.911], [5.682, 3.982, 23.442], [7.792, 9.174, 19.226], [4.255, 0.484, 21.91], [2.874, 7.479, 23.381], [6.834, 5.731, 23.014], [5.371, 2.235, 21.621], [7.725, 2.188, 19.375], [5.363, 5.734, 21.627], [2.635, 9.187, 19.33], [2.844, 9.23, 21.425], [3.04, 5.806, 19.237], [10.309, 7.559, 17.858], [7.837, 4.704, 17.12], [1.586, 9.227, 23.006], [7.309, 1.841, 14.574], [8.096, 9.23, 21.426], [2.526, 2.45, 19.329], [0.432, 3.978, 23.44], [9.506, 0.478, 21.908], [6.836, 9.231, 23.008], [4.027, 0.337, 19.806], [5.832, 6.731, 12.545], [1.582, 5.726, 23.01], [9.279, 7.607, 19.734], [5.142, 0.538, 18.161], [8.836, 1.805, 17.719], [9.251, 3.709, 19.776], [1.566, 4.202, 19.795], [8.301, 5.816, 15.74], [7.559, 3.181, 13.333], [5.485, 5.542, 14.224], [0.941, 2.458, 16.037], [1.068, 0.713, 16.271], [1.057, 9.272, 17.882], [2.05, 9.802, 16.492], [3.082, 4.549, 15.804], [6.918, 6.876, 15.718], [7.918, 4.459, 14.506], [6.374, 2.208, 17.547], [1.895, 8.496, 15.423], [0.178, 4.08, 18.794], [0.805, 2.649, 17.918], [6.989, 10.626, 13.607], [4.493, 8.073, 15.466]]}, "run_times": ["melt and quench of 2 cells with the learned potential PET-MAD, 64 runs (163 atoms): 2,232 to 5,127 s each on 4 vCPUs (AMD EPYC, Intel Xeon).", "r²SCAN relaxation, 123 runs (163 atoms): 96 to 1,731 s each on 16 vCPUs (AMD EPYC, Intel Xeon).", "HSE06 single point, 3 runs (163 atoms): 412 to 767 s each on 16 vCPUs (AMD EPYC, Intel Xeon)."]}